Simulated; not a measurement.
{"step": "SiH2OC(CH3)(CHC(CH3)(O))* → acac* + SiH2*", "abbreviations": {"acac": "acetylacetonate, C5H7O2"}, "face": "Mo(110)", "about": "Part of a network of reactions for the thermal atomic layer deposition of Mo on itself. The slab was cut from the crystal at rev-vdW-DF2's lattice (a = 3.149 Å), and is 6.7 Å thick, with its lowest 50% of atoms held. In rev-vdW-DF2's tests of this slab with Cl, CO and an adatom, a finer k-mesh than the energies' moved an energy of adsorption by up to 0.03 eV (1.5%), a wider cell (where the site was the same) by 0.02 eV (0.8%), and more held layers by 0.02 eV (0.9%), where the percentages are of those energies' mean size. ", "method": "Plane-wave PAW DFT in our DFT code. rev-vdW-DF2 made the structures and vibrations, from starts that learned potentials proposed, and r²SCAN+rVV10, optB88-vdW and RPBE are single points on those structures. optB88-vdW is close kin to rev-vdW-DF2, so their agreement shows little, and RPBE has no dispersion, so it binds large fragments too weakly. A star marks what is adsorbed. Each fragment is alone in its cell on a clean face, where a film that grows is crowded and rough. Energies are electronic, with no zero-point energy unless they say so. The slab is Mo64, with its lowest 32 atoms held, in a cell of 1.12 nm² by 25 Å, with a dipole correction. Its k-mesh is 2×2 shifted for structures and 3×3 for energies, which are extrapolated from a Gaussian smearing of 0.2 eV. Each energy had a search for lower electronic states. rev-vdW-DF2's also tested for a magnet, and the other methods have spin only where it found one. Wavenumbers are with the slab held still, so by the reduced mass the stretch of a bond to one of its atoms is too low, by up to about half where that atom is much the lighter. Reactants and products are each at their lowest found, and apart, from runs that aren't among those timed here. Atoms count as bonded within 1.22 times the sum of their covalent radii plus 0.1 Å, and hollows of different stacking aren't told apart.", "search": "The learned potential PET-MAD began 18 scans and 40 guesses with the bonds half made, and refined the lowest, which it also tried at 24 other places. Another learned potential climbed from 32 copies of the lowest tops. DFT tried 3 of the lowest paths, and a lower one may exist. Moves between sites and conformers are taken to be faster than the step. One calculator jumped between all these structures, which is the likely cause of any warning on its trajectory's energy.", "known_errors": ["Against 15 barriers of small molecules on Ru, Rh, Ir and NiAl, derived from measurements (three are those of functionals that match molecular beams, one of them RPBE), the mean absolute error was 0.41 eV (46% of the mean size) in rev-vdW-DF2, 0.50 (55%) in r²SCAN+rVV10, 0.35 (39%) in optB88-vdW and 0.16 (18%) in RPBE. On average rev-vdW-DF2 put the 7 from the gas 0.56 eV (77%) too low, the 5 splittings on the surface 0.29 eV (31%) too low and the 3 recombinations 0.28 eV (22%) too high. In rev-vdW-DF2, 29 differences between them of over 0.2 eV (0.87 on average) were 58% off, and 86% had the right sign. So rev-vdW-DF2 missed our pass mark (0.2 eV and 25%, with differences under 50% off and 85% right in sign). RPBE met it. Trends between faces are barely tested. No measured case had a halogen, a precursor or a large ligand, or was on Mo or a silicide.", "A random 162 steps were searched again on PET-MAD alone, about three times as hard and from another seed. In rev-vdW-DF2 its top was over 0.1 eV lower (about 14% of a typical barrier) in 24, and that much higher in 11. Only 10 of the lower ones were converged saddles that lead to the products, and those were at most 0.5 eV lower.", "As a test of the program alone, VASP made r²SCAN+rVV10 single points on the same structures for 1099 steps of smaller fragments without spin. Its barriers differed from our DFT code's by a mean 0.004 eV (0.6% of their mean size), and by at most 0.03."], "outcome": "The top is a saddle that was converged on DFT's forces, with a negative curvature along its mode. DFT relaxations from its two sides gave the structures before and after it. Those could stop at 0.05 eV/Å, so either may be a shelf and no true minimum.", "top_above_the_reactants_eV": {"rev-vdW-DF2": 0.05, "r²SCAN+rVV10": 0.07, "optB88-vdW": 0.05, "RPBE": 0.03, "range": "0.04 eV, of values near zero (0.02 eV without RPBE)"}, "reaction_energy_eV": {"rev-vdW-DF2": -0.62, "r²SCAN+rVV10": -0.68, "optB88-vdW": -0.63, "RPBE": -0.78, "range": "0.16 eV, 24% of their mean size (0.06 eV without RPBE)", "signs": "agree"}, "rates": {"about": "By transition-state theory, at kT/h over the highest in free energy of the top and the two sides, with no tunnelling, diffusion or count of equivalent paths. Where two fragments meet, a constant is per site, and is to be multiplied by both coverages. The adsorbate's atoms vibrate harmonically on a rigid slab, with imaginary modes and those under 50 cm⁻¹ raised to that, which understates the entropy of what is loosely bound.", "°C": [200, 300, 400], "forward": {"rev-vdW-DF2_zero_point_change_to_the_top_eV": -0.02, "rev-vdW-DF2_prefactor_over_the_top_at_300_°C_per_s": "9.1e+12", "log10_rate_constant_per_s": {"rev-vdW-DF2": [12.6, 12.7, 12.8], "r²SCAN+rVV10": [12.4, 12.5, 12.6], "optB88-vdW": [12.6, 12.7, 12.7], "RPBE": [12.8, 12.9, 12.9], "range": [0.4, 0.4, 0.3], "range_without_RPBE": [0.2, 0.2, 0.2]}}, "backward": {"rev-vdW-DF2_zero_point_change_to_the_top_eV": 0.0, "rev-vdW-DF2_prefactor_over_the_top_at_300_°C_per_s": "1.3e+12", "log10_rate_constant_per_s": {"rev-vdW-DF2": [5.0, 6.2, 7.1], "r²SCAN+rVV10": [4.1, 5.5, 6.5], "optB88-vdW": [4.8, 6.1, 7.0], "RPBE": [3.5, 5.0, 6.0], "range": [1.5, 1.2, 1.1], "range_without_RPBE": [0.9, 0.7, 0.6]}}}, "in_rev-vdW-DF2": {"apart": {"SiH2OC(CH3)(CHC(CH3)(O))*": "C to 1 Mo (×2); O to 2 Mo (×2); C to 2 Mo; Si to 3 Mo; H to 1 Mo", "acac*": "C to 1 Mo (×2); O to 2 Mo (×2); C to 2 Mo", "SiH2*": "Si to 4 Mo; H to 1 Mo"}, "along_the_path": {"before": {"eV_against_the_top_on_the_structures_mesh": -0.04, "parting_O14–Si15_Å": 1.89, "bonded": "C to 1 Mo (×2); O to 2 Mo (×2); C to 2 Mo; Si to 3 Mo; H to 1 Mo"}, "top": {"eV_against_the_top_on_the_structures_mesh": 0.0, "parting_O14–Si15_Å": 2.23, "bonded": "C to 1 Mo (×2); O to 3 Mo; C to 2 Mo; O to 2 Mo; Si to 3 Mo; H to 1 Mo"}, "after": {"eV_against_the_top_on_the_structures_mesh": -0.63, "parting_O14–Si15_Å": 4.06, "bonded": "C to 1 Mo (×2); O to 3 Mo; C to 2 Mo; O to 2 Mo; Si to 4 Mo; H to 1 Mo"}}, "at_the_top": {"bonds_to_the_slab_Å": {"C5–Mo(s)": [2.19], "O6–Mo(s)": [2.11, 2.16, 2.55], "C7–Mo(s)": [2.46, 2.51], "C9–Mo(s)": [2.25], "O14–Mo(s)": [2.17, 2.22], "Si15–Mo(s)": [2.47, 2.53, 2.76], "H16–Mo(s)": [1.87]}, "own_bonds_Å": {"C1–C5": 1.5, "C5–O6": 1.41, "C5–C7": 1.46, "C7–C9": 1.48, "C9–C10": 1.51, "C9–O14": 1.44, "O14–Si15": 2.23, "Si15–H16": 1.67, "Si15–H17": 1.5}, "bader_charge_e": -1.86, "bader_charges_e": {"C1": 0.04, "C5": 0.29, "O6": -1.09, "C7": -0.23, "C9": 0.22, "C10": 0.03, "O14": -1.12, "Si15": 1.09}, "work_function_eV": {"clean": 4.84, "with_it": 4.1}, "d_band_centre_of_the_bonded_atoms_when_clean_eV": -0.21, "largest_move_of_a_slab_atom_Å": 0.18, "wavenumbers_cm-1": "83i 74 114 139 143 182 190 221 231 249 256 274 326 358 373 398 442 480 493 538 561 599 625 731 780 851 897 973 997 1014 1038 1113 1167 1200 1204 1346 1350 1357 1404 1415 1423 1426 1430 2103 2891 2897 2949 2966 3012 3023 3031", "structure_Å": "C1 0.00 0.00 3.24; H2 0.95 0.49 3.51; H3 -0.64 -0.05 4.14; H4 0.22 -1.03 2.92; C5 -0.69 0.76 2.14; O6 -1.78 0.08 1.56; C7 -0.76 2.22 2.15; H8 0.07 2.65 2.73; C9 -1.92 3.12 2.08; C10 -2.09 4.10 3.22; H11 -1.16 4.66 3.39; H12 -2.37 3.58 4.15; H13 -2.88 4.84 2.98; O14 -3.16 2.46 1.75; Si15 -5.37 2.57 1.99; H16 -5.20 0.91 1.86; H17 -5.24 2.62 3.49; Mo(s) 0.06 1.10 0.12; Mo(s) -1.84 -1.49 0.08; Mo(s) -2.87 1.06 0.06; Mo(s) -1.00 3.64 0.10; Mo(s) -3.75 3.63 0.02; Mo(s) -5.55 1.00 0.02; Mo(s) -6.45 3.69 0.08"}}, "run_times": ["a search for a fragment's poses with the learned potential PET-MAD (81 atoms): 450 s on 16 vCPUs (AMD EPYC).", "a search for a step's saddles with the learned potential PET-MAD (81 atoms): 1,057 s on 16 vCPUs (AMD EPYC).", "rev-vdW-DF2 search for a saddle and its ends in our DFT code, with the learned potential PET-MAD choosing the steps, 2 runs (81 atoms): 1,044 to 1,296 s each on 16 vCPUs (Intel Xeon).", "rev-vdW-DF2 relaxation of a slab in our DFT code (64 atoms): 29 s on 16 vCPUs (AMD EPYC).", "rev-vdW-DF2 single point on a slab in our DFT code, with a search for lower electronic states, 3 runs (64 to 81 atoms): 20 to 1,067 s each on 16 vCPUs (AMD EPYC, Intel Xeon).", "r²SCAN+rVV10 single point on a slab in our DFT code, with a search for lower electronic states, 2 runs (64 to 81 atoms): 166 to 175 s each on 16 vCPUs (AMD EPYC).", "optB88-vdW single point on a slab in our DFT code, with a search for lower electronic states, 2 runs (64 to 81 atoms): 41 to 60 s each on 16 vCPUs (AMD EPYC).", "RPBE single point on a slab in our DFT code, with a search for lower electronic states, 2 runs (64 to 81 atoms): 45 to 79 s each on 16 vCPUs (AMD EPYC, Intel Xeon).", "searches for saddles and their ends with a learned potential, and not DFT (81 atoms): 26 s on one shared H100.", "rev-vdW-DF2 force constants of an adsorbate by finite differences in our DFT code, 3 runs (81 atoms): 546 to 948 s each on 16 vCPUs (AMD EPYC, Intel Xeon)."]}